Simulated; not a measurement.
{"formula": "SrLaFeTiO6", "space_group": "F-43m", "property": "Bader charges", "method": {"name": "r²SCAN+U (U = 2.5 eV on Fe and 1.4 eV on Ti), with Bader's analysis of the density", "program": "our DFT code", "known_error": "In our tests on over 100 crystals, our DFT code's and VASP's mean charges of an element differed by 0.01 e in the median, and by about 0.3 e at most, in perchlorates, where our DFT code's match a calculation with all the electrons."}, "notes": ["A Bader charge is not an oxidation state: in a salt it's usually smaller, and in an alloy it also counts how the atoms share the space.", "Our own script averages the atoms' charges, and gives any maximum of the density on a bond between two like atoms of a non-metal or metalloid to those atoms.", "The remaining notes are on the crystal's structure and ground state.", "In our tests on oxides, the gap in r²SCAN with a U missed measured ones by 0.5 eV on average, and was about as often too wide as too narrow.", "r²SCAN+U can choose the wrong magnetic order, or give one to a crystal that really has none."], "structure": {"cell": {"a": 7.842}, "sites": [["Sr", "4a", 0, 0, 0], ["La", "4b", 0.5, 0.5, 0.5], ["Fe", "4c", 0.25, 0.25, 0.25], ["Ti", "4d", 0.75, 0.75, 0.75], ["O", "24g", 0.5029, 0.25, 0.25]], "relaxed_in": "r²SCAN+U (U = 2.5 eV on Fe and 1.4 eV on Ti)", "starting_structure": "a calculated one from the Materials Project"}, "values": {"mean_charges_e": {"Sr": 1.63, "La": 2.19, "Fe": 1.94, "Ti": 2.36, "O": -1.35}, "mean_basin_volumes_Å3": {"Sr": 15.5, "La": 18.1, "Fe": 7.0, "Ti": 6.4, "O": 12.2}}, "ground_state": {"method": "r²SCAN+U", "program": "our DFT code", "energy_above_hull_meV_per_atom": 43, "magnetic_order": "antiferromagnetic"}, "run_times": {"this_property": ["Our DFT code, r²SCAN+U single point with Bader charges (20 atoms, 256 k-points, spin-polarised): 46 s on 16 vCPUs (AMD EPYC)."]}}